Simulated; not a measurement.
{"formula": "USi3", "space_group": "Pm-3m", "property": "a calculation that gave no result", "of": "the formation energy and the cohesive energy", "method": {"name": "the RPA on formation and cohesion, starting from the crystal as relaxed in r²SCAN", "program": "VASP 6.6.1", "in_general": "Exact exchange plus correlation in the random-phase approximation (RPA), on r²SCAN's orbitals, for the relaxed crystal, its elements and most free atoms, without vibrations. It takes metals and magnets. In our tests it missed 41 measured formation enthalpies by 0.05 eV per atom on average, and r²SCAN by 0.07. Twelve light insulators' cohesive energies were 0.1 to 0.4 eV per atom below the measurements in Goldzak et al. (2022). VASP gives the exchange and correlation energies. In a second check, our DFT code repeats them for the crystal and most elements, but no free atom. Our own scripts combine and extrapolate runs with several cutoffs, k-meshes, boxes and frozen cores."}, "notes": ["Its times may leave out other runs that it had begun."], "structure": {"cell": {"a": 4.026}, "sites": [["U", "1a", 0, 0, 0], ["Si", "3c", 0, 0.5, 0.5]], "relaxed_in": "r²SCAN", "starting_structure": "a measured one from the Crystallography Open Database"}, "notes_on_the_results": {"notes": ["Started afresh, as the RPA's runs are, r²SCAN didn't reach the state that it was relaxed in. It changed one U atom's moment from 1.1 to 0.0 μB."]}, "run_times": {"this_calculation": ["Choice of k-meshes: 1 s on 4 vCPUs (Intel Xeon).", "VASP, r²SCAN ground state, 2 runs (8 atoms, spin-polarised): 39 s (18 k-points) and 5.3 h (3,888 k-points) on 16 vCPUs.", "Together these used 85 vCPU-hours."]}}